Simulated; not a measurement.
{"formula": "Ca4Mg[B4O6(OH)6](CO3)2", "space_group": "C2/m", "property": "Bader charges", "method": {"name": "r²SCAN+rVV10, with Bader's analysis of the density", "program": "our DFT code", "known_error": "In our tests on over 100 crystals, our DFT code's and VASP's mean charges of an element differed by 0.01 e in the median, and by about 0.3 e at most, in perchlorates, where our DFT code's match a calculation with all the electrons."}, "notes": ["Sites are numbered by element in the order of the structure's list, and are given only where an element's atoms differ by 0.05 e or more.", "A Bader charge is not an oxidation state: in a salt it's usually smaller, and in an alloy it also counts how the atoms share the space.", "Our own script averages the atoms' charges, and gives any maximum of the density on a bond between two like atoms of a non-metal or metalloid to those atoms.", "The remaining notes are on the crystal's structure and ground state.", "The gap in r²SCAN+rVV10 is typically 20 to 30% too narrow, by our tests."], "values": {"mean_charges_e": {"Ca": 1.65, "Mg": 1.76, "H": 0.56, "B": 2.43, "C": 2.36, "O": -1.45}, "charges_of_unlike_sites_e": {"O1": -1.62, "O2": -1.42, "O3": -1.33, "O4": -1.36, "O5": -1.64, "O6": -1.35}, "mean_basin_volumes_Å3": {"Ca": 11.9, "Mg": 4.5, "H": 2.3, "B": 1.1, "C": 2.9, "O": 13.6}}, "structure": {"cell": {"a": 17.284, "b": 8.53, "c": 4.447, "beta": 101.36}, "sites": [["Ca", "8j", 0.1569, 0.2332, 0.1441], ["Mg", "2a", 0, 0, 0], ["H", "4i", 0.2181, 0, 0.6792], ["H", "8j", 0.0073, 0.3967, 0.2107], ["B", "4h", 0, 0.2288, 0.5], ["B", "4i", 0.099, 0, 0.614], ["C", "4i", 0.3102, 0, 0.2543], ["O", "4i", 0.1025, 0, 0.3029], ["O", "4i", 0.1804, 0, 0.8138], ["O", "4i", 0.3533, 0, 0.0501], ["O", "8j", 0.0455, 0.3271, 0.3255], ["O", "8j", 0.0569, 0.138, 0.7189], ["O", "8j", 0.2128, 0.3679, 0.6494]], "relaxed_in": "r²SCAN+rVV10", "starting_structure": "a calculated one from the Materials Project"}, "ground_state": {"method": "r²SCAN+rVV10", "program": "our DFT code", "energy_above_hull_meV_per_atom": 32, "magnetic_order": "none"}, "run_times": {"this_property": ["Our DFT code, r²SCAN+rVV10 single point with Bader charges (35 atoms, 135 k-points): 21 s on 16 vCPUs (AMD EPYC)."]}}